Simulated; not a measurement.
{"material": "TaV₂ on 3C-SiC(001)", "family": "contacts to silicon carbide", "design": {"semiconductor": "3C-SiC", "face": "(001)", "contact": "TaV2"}, "name": "TaV₂ on 3C-SiC(001)", "semiconductor": "3C-SiC", "semiconductor_face": "(001)", "contact": "TaV2", "contact_structure": "relaxed from COD 1527465", "contact_space_group": "Fd-3m", "spin": "none, so any magnetic order is left out", "terminating_element": null, "segregated_element": null, "method": "Periodic cells of alternating semiconductor and contact, each with two interfaces and its own orientation of the contact, which takes the strain. The learned potential PET-MAD chose each cell's endings and arrangement. Our DFT code then relaxed all but the semiconductor's middle in r²SCAN (PAW, 480 eV). A barrier joins r²SCAN's Fermi level to the bulk's HSE06 band edges through the electrostatic potential in that middle, with spin–orbit coupling in the valence edge. It and the interface energy are means of the cell's two interfaces. The interface energy is against the bulk semiconductor and the strained contact, whose strain energy is the learned potential's, at the chemical potentials given, which are in the middle of any range that is left free, and against the pure element for any added atoms. That with no reservoir has each cell at the potentials that favour it least, of those that the two crystals allow. A relaxation has settled once its forces are under 0.12 eV/Å and the next step promises under 0.03 eV, or once they are under 0.35 eV/Å and two steps have gained under 0.03 eV.", "check_against_measurements": {"summary": "This method failed its comparison with measurements on such contacts. Against 8 published barriers of cleanly laid or reacted contacts on bare 6H-SiC, it was 0.39 eV off (root mean square), and 0.18 eV too high on average. Seven more, on oxygen-covered 3C-SiC, were 0.71 eV too low. Over all 15, the difference between two contacts was 0.51 eV off, which is worse than the 0.41 eV of predicting none, and had the right sign in only 12 of 23 pairs that differ by 0.2 eV or more. Most compounds, and interface energies, are unchecked. The calculated gaps are 0.11 to 0.14 eV under the measured ones in Hara's thesis (Kyoto University). So these values are this method's, and aren't known to be a real contact's.", "properties": {}}, "notes": ["with one cell, the barrier is that of the arrangement found, and another search could give a different one", "every interface is clean and at 0 K; the search lets the outer 3 to 4 Å of each crystal mix, which for a reactive metal can take up most or all of the contact, as that may be only 11 Å thick", "the search is short and can miss the lowest arrangement, and the barriers have no image lowering or band bending", "the k-mesh is shifted to leave out the zone's centre, so states at a band's very edge aren't sampled; a negative barrier means that the Fermi level lies in the band, and its size is rough", "VASP supplied the band edges' small steps from the k-mesh to the true extrema, and the spin–orbit shift"], "electron_barrier_eV": 0.27, "hole_barrier_eV": 1.95, "hse06_band_gap_eV": 2.22, "interface_energy_J_per_m2": 1.67, "interface_energy_with_no_reservoir_J_per_m2": 1.75, "values_are": "means over the cells", "cells_without_a_result": 0, "barrier_standard_error_eV": 0.27, "barrier_standard_error_is": "from the 0.27 eV by which such a contact's cells usually scatter", "chemical_potentials_against_the_elements_eV": {"Si": -0.36, "C": -0.36, "Ta": -0.18, "V": -0.09}, "cells": [{"contact_face": "(100)", "contact_strains_percent": [-3.0, -3.0], "area_angstrom2": 47.4, "formula": "C52Si53Ta14V29", "electron_barrier_eV": 0.27, "hole_barrier_eV": 1.95, "interface_energy_J_per_m2": 1.67, "rough_electron_barriers_at_the_semiconductors_upper_and_lower_faces_from_the_field_in_its_middle_eV": [0.08, 0.46], "k_mesh": [4, 4, 1], "largest_force_eV_per_angstrom": 0.141, "relaxation_settled": true, "thickest_mixed_layer_angstrom": 1.0, "contact_atoms": 43, "contact_atoms_over_3.6_angstrom_from_the_semiconductors": 23, "structure_from_the_learned_potential": {"lattice_angstrom": [[3.079, 6.157, 0.0], [-6.157, 3.079, 0.0], [2.379, 1.214, 36.141]], "species": ["Ta", "Ta", "V", "V", "V", "V", "Ta", "Ta", "V", "V", "V", "V", "Si", "Si", "Si", "C", "C", "C", "C", "Si", "Si", "Si", "Si", "Si", "C", "C", "C", "C", "C", "Si", "Si", "Si", "Si", "Si", "C", "C", "C", "C", "C", "Si", "Si", "Si", "Si", "Si", "C", "C", "C", "C", "C", "Si", "Si", "Si", "Si", "Si", "C", "C", "C", "C", "C", "Si", "Si", "Si", "Si", "Si", "C", "C", "C", "C", "C", "Si", "Si", "Si", "Si", "Si", "C", "C", "C", "C", "C", "Si", "Si", "Si", "Si", "Si", "C", "C", "C", "C", "C", "Si", "Si", "Si", "Si", "Si", "C", "C", "C", "C", "C", "Si", "Si", "Si", "Si", "Si", "C", "C", "C", "C", "C", "Si", "Si", "Si", "Si", "Si", "V", "C", "C", "C", "Ta", "Ta", "V", "V", "V", "V", "Ta", "Ta", "V", "V", "V", "V", "Ta", "Ta", "V", "V", "V", "V", "Ta", "Ta", "V", "V", "V", "V", "Ta", "Ta", "V", "V", "V", "V"], "cartesian_positions_angstrom": [[-4.713, 3.215, -13.754], [-0.125, 4.742, -13.737], [-4.384, 5.881, -12.89], [-1.999, 6.67, -12.885], [0.234, 7.456, -12.875], [-0.466, 2.055, -12.855], [2.222, 5.523, -12.076], [-2.448, 3.963, -11.942], [0.145, 3.568, -10.801], [-0.493, 5.872, -10.805], [-1.433, 8.145, -10.808], [-4.991, 4.411, -10.783], [-3.185, 6.25, -10.732], [-1.684, 1.623, -10.708], [1.59, 5.303, -9.607], [-1.472, 3.033, -9.41], [-1.719, 6.356, -9.328], [-4.568, 3.211, -9.228], [1.538, 3.26, -9.218], [-3.018, 3.117, -8.282], [-0.188, 6.157, -8.212], [-0.018, 3.068, -8.173], [-6.027, 3.041, -8.13], [-3.106, 6.2, -8.108], [-3.057, 1.555, -7.147], [-3.06, 4.619, -7.101], [-0.015, 1.53, -7.094], [-0.048, 4.618, -7.092], [-3.056, 7.701, -6.999], [-1.547, 1.533, -6.008], [-4.609, 4.614, -6.003], [1.521, 4.635, -5.985], [-1.506, 7.701, -5.978], [-1.554, 4.619, -5.976], [-4.609, 3.085, -4.903], [1.533, 3.08, -4.915], [1.53, 6.165, -4.903], [-1.546, 3.071, -4.907], [-1.529, 6.158, -4.895], [0.0, 6.157, -3.81], [-3.079, 3.079, -3.81], [-3.079, 6.157, -3.81], [0.0, 0.0, -3.81], [0.0, 3.079, -3.81], [-3.079, 1.539, -2.721], [-3.079, 4.618, -2.721], [-3.079, 7.696, -2.721], [0.0, 1.539, -2.721], [0.0, 4.618, -2.721], [1.539, 4.618, -1.633], [-1.539, 1.539, -1.633], [-1.539, 4.618, -1.633], [-1.539, 7.696, -1.633], [-4.618, 4.618, -1.633], [1.539, 6.157, -0.544], [-1.539, 3.079, -0.544], [-1.539, 6.157, -0.544], [-4.618, 3.079, -0.544], [1.539, 3.079, -0.544], [-3.079, 6.157, 0.544], [0.0, 0.0, 0.544], [0.0, 3.079, 0.544], [0.0, 6.157, 0.544], [-3.079, 3.079, 0.544], [-3.079, 7.696, 1.633], [0.0, 1.539, 1.633], [0.0, 4.618, 1.633], [-3.079, 1.539, 1.633], [-3.079, 4.618, 1.633], [-1.539, 4.618, 2.721], [-1.539, 7.696, 2.721], [-4.618, 4.618, 2.721], [1.539, 4.618, 2.721], [-1.539, 1.539, 2.721], [-1.539, 6.157, 3.81], [-4.618, 3.079, 3.81], [1.539, 3.079, 3.81], [1.539, 6.157, 3.81], [-1.539, 3.079, 3.81], [-0.002, 3.079, 4.898], [0.002, 6.153, 4.896], [-3.078, 3.075, 4.896], [-3.079, 6.156, 4.892], [0.001, 0.0, 4.896], [-3.078, 7.694, 5.984], [-3.079, 4.616, 5.989], [0.004, 7.689, 5.991], [0.001, 1.542, 5.996], [0.001, 4.617, 5.998], [-1.54, 7.684, 7.063], [1.547, 4.61, 7.074], [-1.546, 4.618, 7.076], [-4.613, 4.626, 7.075], [-1.538, 1.533, 7.078], [-4.625, 3.069, 8.139], [-1.533, 3.078, 8.172], [1.532, 6.138, 8.178], [-1.563, 6.158, 8.183], [-4.581, 6.165, 8.194], [-3.104, 3.088, 9.217], [-3.066, 9.199, 9.222], [0.029, 3.078, 9.241], [-0.029, 6.133, 9.242], [-3.057, 6.182, 9.34], [-0.038, 7.682, 10.254], [0.087, 1.489, 10.278], [-0.043, 4.616, 10.357], [-3.067, 4.597, 10.386], [-3.084, 7.739, 10.476], [-1.532, 1.804, 11.127], [-1.546, 4.255, 11.452], [-4.565, 4.67, 11.474], [1.39, 4.595, 11.511], [-1.345, 7.746, 11.612], [-0.079, 0.098, 12.19], [1.376, 3.085, 12.518], [1.325, 5.866, 13.092], [-1.504, 4.663, 13.254], [-2.923, 6.566, 13.445], [-1.6, 2.231, 13.543], [-4.29, 2.562, 13.996], [-5.101, 4.781, 14.042], [-0.381, 6.353, 14.058], [0.371, 4.088, 14.076], [2.3, 5.936, 15.109], [-2.36, 4.424, 15.23], [-4.264, 6.334, 15.992], [-1.918, 7.127, 16.026], [-2.769, 1.732, 16.028], [-0.405, 2.502, 16.04], [-0.018, 5.193, 16.885], [-4.675, 3.654, 16.906], [-3.498, 7.887, 17.826], [-1.965, 3.264, 17.851], [-2.736, 5.58, 17.849], [-1.191, 0.954, 17.836], [-0.807, 7.498, 18.731], [0.731, 2.886, 18.727], [-3.506, 4.036, 19.648], [1.114, 5.575, 19.652], [-5.813, 3.266, 19.649], [-1.188, 4.808, 19.651], [-1.575, 2.113, 20.548], [-3.12, 6.733, 20.545], [-5.04, 4.812, 21.447], [-0.421, 6.339, 21.463], [-4.276, 2.49, 21.44], [0.34, 4.04, 21.469]]}, "structure_relaxed_in_r2scan": {"lattice_angstrom": [[3.079, 6.157, 0.0], [-6.157, 3.079, 0.0], [2.312, 1.221, 36.169]], "species": ["Ta", "Ta", "V", "V", "V", "V", "Ta", "Ta", "V", "V", "V", "V", "Si", "Si", "Si", "C", "C", "C", "C", "Si", "Si", "Si", "Si", "Si", "C", "C", "C", "C", "C", "Si", "Si", "Si", "Si", "Si", "C", "C", "C", "C", "C", "Si", "Si", "Si", "Si", "Si", "C", "C", "C", "C", "C", "Si", "Si", "Si", "Si", "Si", "C", "C", "C", "C", "C", "Si", "Si", "Si", "Si", "Si", "C", "C", "C", "C", "C", "Si", "Si", "Si", "Si", "Si", "C", "C", "C", "C", "C", "Si", "Si", "Si", "Si", "Si", "C", "C", "C", "C", "C", "Si", "Si", "Si", "Si", "Si", "C", "C", "C", "C", "C", "Si", "Si", "Si", "Si", "Si", "C", "C", "C", "C", "C", "Si", "Si", "Si", "Si", "Si", "V", "C", "C", "C", "Ta", "Ta", "V", "V", "V", "V", "Ta", "Ta", "V", "V", "V", "V", "Ta", "Ta", "V", "V", "V", "V", "Ta", "Ta", "V", "V", "V", "V", "Ta", "Ta", "V", "V", "V", "V"], "cartesian_positions_angstrom": [[-4.693, 3.24, -13.727], [-0.098, 4.763, -13.714], [-4.361, 5.903, -12.853], [-1.974, 6.704, -12.851], [0.243, 7.461, -12.88], [-0.446, 2.08, -12.842], [2.238, 5.522, -12.056], [-2.407, 3.981, -11.928], [0.192, 3.546, -10.846], [-0.484, 5.899, -10.803], [-1.409, 8.162, -10.819], [-4.97, 4.404, -10.8], [-3.157, 6.284, -10.685], [-1.682, 1.649, -10.734], [1.603, 5.311, -9.598], [-1.484, 2.988, -9.399], [-1.742, 6.332, -9.303], [-4.575, 3.185, -9.215], [1.546, 3.302, -9.184], [-3.024, 3.104, -8.272], [-0.198, 6.153, -8.226], [-0.031, 3.064, -8.186], [-6.035, 3.046, -8.113], [-3.111, 6.204, -8.077], [-3.068, 1.543, -7.137], [-3.062, 4.617, -7.089], [-0.007, 1.537, -7.081], [-0.052, 4.616, -7.095], [-3.055, 7.7, -6.977], [-1.55, 1.53, -6.012], [-4.611, 4.614, -5.999], [1.517, 4.634, -5.984], [-1.508, 7.696, -5.968], [-1.551, 4.616, -5.976], [-4.608, 3.085, -4.894], [1.533, 3.079, -4.906], [1.53, 6.164, -4.897], [-1.547, 3.069, -4.902], [-1.528, 6.153, -4.885], [0.0, 6.157, -3.81], [-3.079, 3.079, -3.81], [-3.079, 6.157, -3.81], [0.0, 0.0, -3.81], [0.0, 3.079, -3.81], [-3.079, 1.539, -2.721], [-3.079, 4.618, -2.721], [-3.079, 7.696, -2.721], [0.0, 1.539, -2.721], [0.0, 4.618, -2.721], [1.539, 4.618, -1.633], [-1.539, 1.539, -1.633], [-1.539, 4.618, -1.633], [-1.539, 7.696, -1.633], [-4.618, 4.618, -1.633], [1.539, 6.157, -0.544], [-1.539, 3.079, -0.544], [-1.539, 6.157, -0.544], [-4.618, 3.079, -0.544], [1.539, 3.079, -0.544], [-3.079, 6.157, 0.544], [0.0, 0.0, 0.544], [0.0, 3.079, 0.544], [0.0, 6.157, 0.544], [-3.079, 3.079, 0.544], [-3.079, 7.696, 1.633], [0.0, 1.539, 1.633], [0.0, 4.618, 1.633], [-3.079, 1.539, 1.633], [-3.079, 4.618, 1.633], [-1.539, 4.618, 2.721], [-1.539, 7.696, 2.721], [-4.618, 4.618, 2.721], [1.539, 4.618, 2.721], [-1.539, 1.539, 2.721], [-1.539, 6.157, 3.81], [-4.618, 3.079, 3.81], [1.539, 3.079, 3.81], [1.539, 6.157, 3.81], [-1.539, 3.079, 3.81], [-0.001, 3.079, 4.9], [0.003, 6.152, 4.897], [-3.077, 3.074, 4.898], [-3.078, 6.155, 4.895], [0.003, 0.0, 4.898], [-3.075, 7.693, 5.982], [-3.076, 4.614, 5.986], [0.007, 7.686, 5.987], [0.004, 1.542, 5.993], [0.002, 4.616, 5.995], [-1.535, 7.68, 7.065], [1.55, 4.611, 7.076], [-1.543, 4.616, 7.08], [-4.609, 4.624, 7.078], [-1.534, 1.53, 7.082], [-4.615, 3.064, 8.132], [-1.528, 3.073, 8.168], [1.538, 6.136, 8.174], [-1.554, 6.154, 8.177], [-4.581, 6.167, 8.186], [-3.099, 3.083, 9.221], [-3.054, 9.192, 9.223], [0.034, 3.078, 9.243], [-0.021, 6.136, 9.25], [-3.052, 6.178, 9.335], [-0.024, 7.684, 10.261], [0.086, 1.486, 10.264], [-0.037, 4.615, 10.35], [-3.069, 4.596, 10.362], [-3.074, 7.728, 10.464], [-1.517, 1.788, 11.143], [-1.553, 4.268, 11.428], [-4.569, 4.652, 11.454], [1.405, 4.581, 11.496], [-1.292, 7.779, 11.653], [-0.087, 0.063, 12.195], [1.399, 3.058, 12.495], [1.299, 5.801, 13.087], [-1.577, 4.673, 13.218], [-2.992, 6.7, 13.454], [-1.616, 2.254, 13.552], [-4.332, 2.59, 14.002], [-5.162, 4.843, 14.025], [-0.417, 6.369, 14.046], [0.332, 4.122, 14.088], [2.261, 5.997, 15.111], [-2.408, 4.488, 15.2], [-4.325, 6.396, 15.989], [-1.981, 7.166, 16.003], [-2.813, 1.763, 15.999], [-0.454, 2.563, 16.036], [-0.076, 5.238, 16.887], [-4.709, 3.698, 16.906], [-3.54, 7.942, 17.826], [-2.018, 3.32, 17.84], [-2.781, 5.618, 17.84], [-1.234, 0.987, 17.83], [-0.852, 7.54, 18.751], [0.686, 2.927, 18.75], [-3.546, 4.084, 19.676], [1.072, 5.623, 19.676], [-5.86, 3.303, 19.677], [-1.228, 4.842, 19.676], [-1.622, 2.149, 20.585], [-3.16, 6.768, 20.589], [-5.081, 4.84, 21.496], [-0.461, 6.373, 21.514], [-4.329, 2.527, 21.498], [0.292, 4.077, 21.511]]}}], "notes_on_the_results": {"notes": ["the search could add or remove atoms at the chemical potentials given, as if from a reservoir, and the interface energy includes what that gained; had the two crystals been their only source, with pure elements left over, the same cells would give 1.75 J/m², or less if those elements reacted in turn"]}, "run_times": ["structure search with the learned potential PET-MAD (148 atoms): 1,171 s on 16 vCPUs (AMD EPYC).", "r²SCAN relaxation in our DFT code (148 atoms): 278 s on 16 vCPUs (Intel Xeon).", "r²SCAN single point in our DFT code (148 atoms): 441 s on 16 vCPUs (AMD EPYC)."]}